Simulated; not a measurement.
{"formula": "Ba2Mg5Zn12", "space_group": "R-3m", "property": "relaxed structure and formation energy", "method": {"name": "r²SCAN", "program": "dft", "known_error": "On alloys and other crystals with few anions or none in our tests, it missed measured formation enthalpies by 0.05 eV per atom and volumes by 1.5% on average. Its competing phases and elements may have used any of our builds. Put on one zero, their energies agreed within 0.13 meV per atom in nine of ten, but about one magnetic run in fifty ended in another state."}, "notes": ["A learned potential took the relaxation's first steps, and DFT finished it. No distortion of lower symmetry was looked for, except any that an order of spins or orbitals brings, so the crystal may be unstable against one.", "The hull is built from a list of measured and predicted phases of these elements, in the same method. Most of those were relaxed by a learned potential and then loosely by DFT, which in a few left the potential's cell as it was.", "The states at the Fermi level are averaged over about 0.1 eV.", "A label such as Mg1 counts that element's sites, in the structure's order.", "The formation energy is relative to bcc Ba, hcp Mg and hcp Zn.", "Our list of phases has no other structure of this formula, so none was compared."], "structure": {"cell": {"a": 9.552, "c": 14.279}, "sites": [["Ba", "6c", 0, 0, 0.3444], ["Mg", "6c", 0, 0, 0.0994], ["Mg", "9d", 0.5, 0, 0.5], ["Zn", "18f", 0.2757, 0, 0], ["Zn", "18h", 0.1621, 0.8379, 0.4948]], "relaxed_in": "r²SCAN", "before_relaxation": {"source": "a calculated one from the Alexandria database", "space_group": "R-3m", "cell": {"a": 9.647, "c": 14.367}, "sites": [["Ba", "6c", 0, 0, 0.3439], ["Mg", "6c", 0, 0, 0.0994], ["Mg", "9d", 0.5, 0, 0.5], ["Zn", "18f", 0.282, 0, 0], ["Zn", "18h", 0.1625, 0.8375, 0.4895]]}}, "values": {"formation_energy_eV_per_atom": -0.131, "energy_above_hull_meV_per_atom": 77, "cohesive_energy_eV_per_atom": 1.73, "band_gap_eV": 0.0, "states_at_fermi_level_per_eV_per_atom": 0.33, "unenhanced_sommerfeld_coefficient_mJ_per_K2_per_mol_of_atoms": 0.78, "density_g_per_cm3": 5.21, "volume_Å3_per_atom": 19.8, "magnetic_order": "none", "dimensions_of_bonding": 3, "is_polar": false, "nearest_neighbours_Å": {"Zn–Zn": 2.63, "Mg–Zn": 2.76, "Mg–Mg": 2.84, "Ba–Zn": 3.44}, "neighbours": {"Ba": "15 Zn at 3.44 to 3.75 Å and 4 Mg (1 at 3.50 and 3 at 3.75 Å)", "Mg1": "4 Mg (1 at 2.84 and 3 at 2.92 Å), 9 Zn (6 at 2.99 and 3 at 3.02 Å) and 1 Ba at 3.50 Å", "Mg2": "8 Zn (4 at 2.76 and 4 at 2.80 Å), 2 Mg at 2.92 Å and 2 Ba at 3.75 Å [icosahedron]", "Zn1": "6 Zn (2 at 2.63, 2 at 2.84 and 2 at 3.15 Å), 4 Mg (2 at 2.76 and 2 at 2.99 Å) and 2 Ba at 3.50 Å [distorted icosahedron]", "Zn2": "6 Zn (2 at 2.69, 2 at 2.84 and 2 at 3.15 Å), 3 Mg (2 at 2.80 and 1 at 3.02 Å) and 3 Ba (1 at 3.44, 1 at 3.53 and 1 at 3.75 Å)"}, "lowest_mixture_of_other_formulas": [{"formula": "BaMg4Zn9", "space_group": "I4/mcm", "share_of_atoms": 0.507, "formation_energy_eV_per_atom": -0.204, "structure_is_by_analogy": true}, {"formula": "BaZn5", "space_group": "Cmcm", "share_of_atoms": 0.336, "formation_energy_eV_per_atom": -0.26, "structure_is_from": "the Materials Project"}, {"formula": "BaMg9Zn2", "space_group": "I4_1/amd", "share_of_atoms": 0.158, "formation_energy_eV_per_atom": -0.113, "structure_is_from": "Alexandria"}], "energy_above_that_mixture_meV_per_atom": 77}, "notes_on_the_results": {"notes": ["The relaxed crystal is itself among the listed phases, one from Alexandria.", "No lower state came from starting with parallel spins."]}, "run_times": {"relaxation_and_ground_state": ["The learned potential PET-MAD, first guess at the structure, which DFT may not use (19 atoms): 13 s on 4 vCPUs (Intel Xeon).", "r²SCAN single point, 2 runs (19 atoms): 15 s (108 k-points, light settings) and 26 s (32 k-points, spin-polarised) on 4 vCPUs (Intel Xeon).", "r²SCAN single point, 3 runs (19 atoms): from 9 s (108 k-points, spin-polarised, light settings) to 15 s (256 k-points) on 16 vCPUs (Intel Xeon), summing to 34 s.", "r²SCAN relaxation, 2 runs (19 atoms): 12 s (108 k-points, 6 steps) and 16 s (256 k-points, 3 steps) on 16 vCPUs (Intel Xeon).", "r²SCAN single point with band energies (19 atoms, 112 k-points, bands at 101 k-points): 21 s on 16 vCPUs (Intel Xeon).", "Together these used 26 vCPU-minutes."]}}